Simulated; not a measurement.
{"formula": "Co3MnSe4", "space_group": "P-43m", "property": "relaxed structure and formation energy", "method": {"name": "r²SCAN", "program": "dft", "known_error": "On compounds other than oxides and halides in our tests, it missed measured formation enthalpies by 0.06 eV per atom and volumes by 1.6% on average. Its competing phases and elements may have used any of our builds. Put on one zero, their energies agreed within 0.13 meV per atom in nine of ten, but about one magnetic run in fifty ended in another state."}, "notes": ["A learned potential took the relaxation's first steps, and DFT finished it. No distortion of lower symmetry was looked for, except any that an order of spins or orbitals brings, so the crystal may be unstable against one.", "The hull is built from a list of measured and predicted phases of these elements, in the same method. Most of those were relaxed by a learned potential and then loosely by DFT, which in a few left the potential's cell as it was.", "In our tests the cohesive energies of 22 transition metals missed by 0.4 eV per atom on average, and a compound carries its elements' errors in proportion.", "Our list of phases has no other structure of this formula, so none was compared.", "Its gap is called direct or indirect in the zone of the magnetic cell, which is twice as large as the crystal's primitive cell and folds its bands.", "r²SCAN's large moments can open a gap in a chalcogenide or pnictide of Fe, Co or Ni that is really a metal, as FeSe is, though a real gap may also be over twice as wide.", "r²SCAN can choose the wrong magnetic order, or give one to a crystal that really has none."], "values": {"formation_energy_eV_per_atom": -0.397, "energy_above_hull_meV_per_atom": 66, "cohesive_energy_eV_per_atom": 3.84, "band_gap_eV": 0.26, "gap_is_direct": false, "least_direct_gap_eV": 0.54, "density_g_per_cm3": 5.3, "volume_Å3_per_atom": 21.44, "magnetic_order": "antiferromagnetic", "kind_of_order_is_decided_in_this_method": true, "net_moment_μB_per_formula_unit": 0.0, "dimensions_of_bonding": 3, "is_polar": false, "nearest_neighbours_Å": {"Co–Se": 2.43, "Mn–Se": 2.46}, "neighbours": {"Co": "4 Se at 2.43 Å and 2 Mn at 2.78 Å [CoSe₄ tetrahedron]", "Mn": "4 Se at 2.46 Å and 6 Co at 2.78 Å [MnSe₄ tetrahedron]", "Se": "3 Co at 2.43 Å and 1 Mn at 2.46 Å"}, "shortest_distances_of_other_pairs_Å": {"Co–Co": 3.93}, "lowest_mixture_of_other_formulas": [{"formula": "CoSe", "space_group": "F-43m", "share_of_atoms": 0.75, "formation_energy_eV_per_atom": -0.304, "structure_is_by_analogy": true}, {"formula": "MnSe", "space_group": "F-43m", "share_of_atoms": 0.25, "formation_energy_eV_per_atom": -0.94, "structure_is_from": "the Materials Project"}], "energy_above_that_mixture_meV_per_atom": 66}, "structure": {"cell": {"a": 5.556}, "sites": [["Co", "3c", 0, 0.5, 0.5], ["Mn", "1b", 0.5, 0.5, 0.5], ["Se", "4e", 0.244, 0.244, 0.244]], "relaxed_in": "r²SCAN", "before_relaxation": {"source": "a calculated one from the Alexandria database", "space_group": "P-43m", "cell": {"a": 5.304}, "sites": [["Co", "3c", 0, 0.5, 0.5], ["Mn", "1b", 0.5, 0.5, 0.5], ["Se", "4e", 0.2462, 0.2462, 0.2462]]}}, "notes_on_the_results": {"notes": ["Through its 4 Se, Co shares edges with 2 Mn, and corners with 8 Co (Co–Se–Co 108°). Through its 4 Se, Mn shares edges with 6 Co.", "The formation energy is relative to ferromagnetic fcc Co (lower in r²SCAN than its usual form), antiferromagnetic δ-Mn (lower in r²SCAN than its usual form) and trigonal Se.", "The MnSe in the mixture lies 40 meV per atom below its usual form, which is in space group Fm-3m (COD 1541251).", "In its magnetic order, a distortion strains the crystal by up to 1.8% and shifts atoms by up to 0.06 Å, which is averaged out in the structure that is given. Before that averaging, 1/3 of Co has 4 Se (3 at 2.41 and 1 at 2.44 Å) and 2/3 has 4 Se at 2.39 to 2.46 Å."]}, "run_times": {"relaxation_and_ground_state": ["The learned potential PET-OMat, first guess at the structure, which DFT may not use (8 atoms): 7 s on 4 vCPUs (Intel Xeon).", "r²SCAN single point, 12 runs (spin-polarised): from 14 s (8 atoms, 5×5×5 k-mesh, light settings) to 45 s (8 atoms, 864 k-points) on 4 vCPUs (AMD EPYC), summing to 5.2 min.", "r²SCAN single point, 4 runs (16 atoms, spin-polarised): from 14 s (54 k-points, light settings) to 84 s (432 k-points) on 16 vCPUs (AMD EPYC), summing to 3.1 min.", "r²SCAN relaxation, 2 runs (8 atoms, spin-polarised): 18 s (5×5×5 k-mesh, 2 steps) and 55 s (256 k-points, 7 steps) on 4 vCPUs (AMD EPYC).", "r²SCAN relaxation, 2 runs (16 atoms, spin-polarised): 40 s (48 k-points, 6 steps) and 47 s (128 k-points, 5 steps) on 16 vCPUs (AMD EPYC).", "r²SCAN single point with band energies, 2 runs (16 atoms, 432 k-points, spin-polarised): 79 s (bands at 10 k-points) and 2.5 min (bands at 144 k-points) on 16 vCPUs (AMD EPYC).", "Together these used 2.7 vCPU-hours."]}}